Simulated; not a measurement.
{"formula": "Tl3Sc3NpSe8", "space_group": "R-3m", "property": "altermagnetism and spin splitting", "method": {"name": "r²SCAN+rVV10", "program": "dft", "known_error": "Its classing of a given order agreed with a second analysis for all 137 antiferromagnets in our tests, so it is as sure as the calculated order and structure."}, "notes": ["These values belong to the calculated collinear order, which may well not be the real one, and another order would have others.", "The values leave out spin–orbit coupling.", "The remaining notes are on the crystal's structure and ground state.", "A partly filled 5f shell has several states in r²SCAN, and a calculation can end in one that is up to 0.1 eV per atom above the lowest, with another gap and another ranking of the magnetic orders.", "The moments on neptunium are the spins alone, without the orbital moment, which opposes the spin and is usually as large or larger. The real moments on neptunium, and their order, may be quite different, or they may vanish.", "r²SCAN puts the filled 5f levels of neptunium too high and the empty ones too low, so the real gap may be much wider than r²SCAN's. The ground state leaves out spin–orbit coupling, which may narrow or close its gap.", "r²SCAN+rVV10 can choose the wrong magnetic order, or give one to a crystal that really has none."], "caution": "The crystal's structure or ground state is in some doubt; see the notes after the results.", "values": {"is_altermagnet": false, "largest_spin_moment_within_a_sphere_μB": 3.05}, "structure": {"cell": {"a": 7.906, "c": 23.029}, "sites": [["Tl", "9d", 0.5, 0, 0.5], ["Sc", "9e", 0.5, 0, 0], ["Np", "3a", 0, 0, 0], ["Se", "6c", 0, 0, 0.2684], ["Se", "18h", 0.1611, 0.8389, 0.5998]], "relaxed_in": "r²SCAN+rVV10", "starting_structure": "a calculated one from the Alexandria database"}, "ground_state": {"method": "r²SCAN+rVV10", "program": "dft", "energy_above_hull_meV_per_atom": 18, "magnetic_order": "antiferromagnetic", "kind_of_order_is_decided_in_this_method": false}, "notes_on_the_results": {"notes": ["In the calculated order, spins are opposed in 2/3 of the Np–Np pairs at 7.91 Å and in 2/3 at 8.93 Å. The real crystal's pattern can be another.", "It isn't an altermagnet, since a translation takes one spin's atoms to the other's, which makes the two spins' bands the same at every k-point. None of the orders that were searched is one.", "The remaining notes are on the crystal's structure and ground state.", "The magnetic order is undecided, since the states that were compared may fill their orbitals differently."]}}